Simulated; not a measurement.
{"formula": "Rb3MgCl5", "space_group": "I4/mcm", "property": "spin–orbit splittings at the band edges", "method": {"name": "r²SCAN with spin–orbit coupling", "program": "dft", "known_error": "In our tests on 11 semiconductors with no atom heavier than tellurium, r²SCAN's split-off energies were typically 5% under the measured ones (in Carrier and Wei, arXiv:cond-mat/0403409), while its gaps are usually too narrow, and its spin splittings have had only one test against measurement (Sakano et al., arXiv:1205.3005)."}, "notes": ["The bands, and so the gap, were made self-consistent with spin–orbit coupling, with no atom moved.", "The crystal has an inversion, which with time reversal keeps every level twofold, so no band's spins are split.", "Coordinates of k are in the reciprocal axes of the conventional cell.", "The remaining notes are on the crystal's structure and ground state.", "The gap of a halide in r²SCAN+rVV10 is typically 25 to 35% too narrow, by our tests."], "values": {"r²SCAN_gap_without_the_coupling_eV": 5.24, "r²SCAN_gap_with_the_coupling_eV": 5.23, "valence_top_at": "zone-boundary point k = (0, 0, 1)", "conduction_bottom_at": "Γ", "valence_spin_splitting_meV": 0, "valence_spin_splitting_coefficient_α_eV_Å": 0, "conduction_spin_splitting_meV": 0, "conduction_spin_splitting_coefficient_α_eV_Å": 0}, "structure": {"cell": {"a": 8.63, "c": 14.451}, "sites": [["Rb", "4a", 0, 0, 0.25], ["Rb", "8h", 0.1586, 0.6586, 0], ["Mg", "4b", 0, 0.5, 0.25], ["Cl", "4c", 0, 0, 0], ["Cl", "16l", 0.1498, 0.6498, 0.3482]], "relaxed_in": "r²SCAN+rVV10", "starting_structure": "a calculated one from the Alexandria database"}, "ground_state": {"method": "r²SCAN+rVV10", "program": "dft", "energy_above_hull_meV_per_atom": 21, "magnetic_order": "none"}, "notes_on_the_results": {"notes": ["Without the coupling, the valence edge at the zone-boundary point k = (0, 0, 1) has three levels within 82 meV. With it, the second pair of levels there lies 58 meV lower than the first, and the third 117 meV lower. The closest fit to one threefold level has a split-off energy of 68 meV. That doesn't count as a value, since without the coupling another level lies only 157 meV beyond them, and may be among those pairs.", "Without the coupling, the conduction edge isn't a threefold level that lies clear of the other bands, so it gets no split-off energy."]}, "run_times": {"this_property": ["r²SCAN single point, 2 runs (18 atoms): 6 s (16 k-points) and 9 s (75 k-points) on 4 vCPUs (AMD EPYC).", "r²SCAN single point with band energies (18 atoms, 16 k-points, bands at 37 k-points): 5 s on 16 vCPUs (AMD EPYC).", "r²SCAN single point with band energies (18 atoms, 16 k-points, bands at 16 k-points): 12 s on 4 vCPUs (AMD EPYC).", "r²SCAN+SOC single point with band energies (18 atoms, 16 k-points, with a search for the band edges over many further k-points): 13 s on 16 vCPUs (AMD EPYC).", "Together these used 6.6 vCPU-minutes."]}}